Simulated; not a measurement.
{"formula": "Tl3NdPm2S6", "space_group": "C2/m", "property": "Bader charges", "method": {"name": "r²SCAN+rVV10, with Bader's analysis of the density", "program": "our DFT code", "known_error": "In our tests on ten compounds of lanthanides with 4f in the core, our DFT code's charge on the lanthanide was 0.03 to 0.08 e higher than VASP's, and no other element's differed by more."}, "notes": ["A Bader charge is not an oxidation state: in a salt it's usually smaller, and in an alloy it also counts how the atoms share the space.", "Our own script averages the atoms' charges, and gives any maximum of the density on a bond between two like atoms of a non-metal or metalloid to those atoms.", "The values leave out spin–orbit coupling.", "The remaining notes are on the crystal's structure and ground state.", "Nd and Pm are calculated as trivalent, with their 4f electrons held in the core, so those moments and levels are left out. Their PAW files are pslibrary's, regenerated with an added f projector that was set by agreement with VASP.", "The gap in r²SCAN+rVV10 is typically 20 to 30% too narrow, by our tests.", "The ground state's values with spin–orbit coupling are our DFT code's without it, plus the changes that VASP finds in r²SCAN, since our DFT code can't add it with our PAW files that hold 4f electrons in the core."], "values": {"mean_charges_e": {"Tl": 0.61, "Nd": 1.94, "Pm": 1.93, "S": -1.27}, "mean_basin_volumes_Å3": {"Tl": 30.3, "Nd": 19.1, "Pm": 18.5, "S": 30.2}}, "structure": {"cell": {"a": 7.141, "b": 12.369, "c": 7.805, "beta": 107.76}, "sites": [["Tl", "2a", 0, 0, 0], ["Tl", "4g", 0, 0.3336, 0], ["Nd", "2d", 0, 0.5, 0.5], ["Pm", "4h", 0, 0.1667, 0.5], ["S", "4i", 0.2335, 0, 0.7061], ["S", "8j", 0.2366, 0.3324, 0.7067]], "relaxed_in": "r²SCAN+rVV10", "starting_structure": "a calculated one from the Alexandria database"}, "ground_state": {"method": "r²SCAN+rVV10", "program": "our DFT code", "energy_above_hull_meV_per_atom": 0, "magnetic_order_without_4f_moments": "none"}, "run_times": {"this_property": ["Our DFT code, r²SCAN+rVV10 single point with Bader charges (12 atoms, 135 k-points): 34 s on 16 vCPUs (Intel Xeon)."]}}